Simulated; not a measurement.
{"formula": "KAg2GeF8", "space_group": "P-1", "property": "effective masses", "method": {"name": "r²SCAN without spin–orbit coupling or phonons, as the bare bands' conductivity masses, averaged over each edge's carriers at 300 K", "program": "The DFT code and BoltzTraP2 26.3.1"}, "notes": ["A carrier's mass is the harmonic mean over directions.", "The distance to the next band is the least at one k-point, among the states within 0.1 eV of the edge.", "The moments are held in their order, which a real crystal may have lost at 300 K. Another order, even of nearly the same energy, can halve or double a heavy mass.", "Values are capped at 50 mₑ. A heavier mass is only rough, and the interpolation's noise can make it far too light.", "The remaining notes are on the crystal's structure and ground state.", "r²SCAN can choose the wrong magnetic order, or give one to a crystal that really has none."], "caution": "Some of these results are doubtful; see the notes after them.", "values": {"electron_mass_mₑ": "over 50", "electron_masses_by_direction_mₑ": {"at 6° from [011]": 34, "at 6° from the normal to the bc plane": "over 50", "at 25° from [01−1]": "over 50"}, "electron_density_of_states_mass_mₑ": 18, "effective_density_of_conduction_states_at_300_K_per_cm3": 2e+21, "distance_to_the_next_conduction_band_of_its_spin_eV": 2.56, "hole_mass_mₑ": 33, "hole_masses_by_direction_mₑ": {"at 14° from [01−1]": 19, "at 19° from [011]": 29, "at 15° from a": "over 50"}, "hole_density_of_states_mass_mₑ": 19, "effective_density_of_valence_states_at_300_K_per_cm3": 2e+21, "distance_to_the_next_valence_band_of_its_spin_eV": 0.18}, "structure": {"cell": {"a": 4.656, "b": 5.2, "c": 7.311, "alpha": 86.8, "beta": 87.43, "gamma": 96.91}, "sites": [["K", "1a", 0, 0, 0], ["Ag", "2i", 0.4563, 0.497, 0.2451], ["Ge", "1b", 0, 0, 0.5], ["F", "2i", 0.1157, 0.7893, 0.6775], ["F", "2i", 0.1586, 0.8249, 0.3245], ["F", "2i", 0.3314, 0.2284, 0.5054], ["F", "2i", 0.5187, 0.2645, 1.0091]], "relaxed_in": "r²SCAN", "starting_structure": "a calculated one from the Alexandria database"}, "ground_state": {"method": "r²SCAN", "program": "dft", "energy_above_hull_meV_per_atom": 65, "magnetic_order": "antiferromagnetic", "kind_of_order_is_decided_in_this_method": false}, "notes_on_the_results": {"notes": ["Electrons: 33.8 mₑ at 6° from [011], 240 at 6° from the normal to the bc plane and 380 at 25° from [01−1], with a harmonic mean of 83. Their density-of-states mass, with all bands and valleys, is 18.5 mₑ. At the edge's own wavevector, the next band of its spin lies 3.51 eV higher. Among the states within 0.1 eV of the edge, that vertical distance falls to about 2.56 eV.", "Holes: 18.8 mₑ at 14° from [01−1], 28.8 at 19° from [011] and 250 at 15° from a, with a harmonic mean of 32.6. Their density-of-states mass, with all bands and valleys, is 18.6 mₑ. At the edge's own wavevector, the next band of its spin lies 0.26 eV lower. Among the states within 0.1 eV of the edge, that vertical distance falls to about 0.18 eV.", "The gap of these bands, 0.65 eV, is well under HSE06's, 1.39, so their edges may be other states than the real ones, or have other shapes.", "The magnetic cell is twice as large as the crystal's primitive cell. That folds the bands, so the next band can be the same one, brought from another wavevector.", "The remaining notes are on the crystal's structure and ground state.", "The crystal's relaxation moved far from the starting structure.", "The magnetic order is undecided, since the lowest states are too close to rank with confidence.", "The gap depends on the order: in r²SCAN and on the same k-points, another state, with a net moment of 1.0 μB per formula unit, has a gap that is 0.28 eV narrower.", "Where a spin is spread over several atoms, as here, the gap in r²SCAN was typically about half of HSE06's in our tests."], "on_the_method": {"known_error": "We have no test on magnets or on bands as narrow as its electrons' and holes', whose masses depend strongly on the functional, and whose real carriers often hop as small polarons."}}, "run_times": {"this_property": ["r²SCAN single point with band energies, 5 runs (24 atoms, 120 k-points, spin-polarised): from 38 s (bands at 1 k-point) to 2.0 min (bands at 320 k-points) on 16 vCPUs (Intel Xeon), summing to 6.6 min.", "BoltzTraP2, band interpolation and Boltzmann transport (24 atoms, 6 bands, 177 irreducible k-points): 3 s on 4 vCPUs (Intel Xeon).", "Together these used 1.8 vCPU-hours."]}}